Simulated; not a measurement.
{"formula": "Y3Ag3TiS8", "space_group": "R-3m", "property": "Seebeck coefficient against doping and temperature", "of": {"carriers": "holes"}, "method": {"name": "Boltzmann equation at a constant relaxation time, on HSE06's bands with spin–orbit coupling, as our own script fitted them to its levels and r²SCAN's", "program": "The DFT code and BoltzTraP2 26.3.1", "known_error": "In our tests on 16 doped crystals with gaps under 1 eV in r²SCAN, it missed 66 measured coefficients by 20 μV/K in the median, and nine in ten by under 70."}, "notes": ["BoltzTraP2 interpolated the bands from 281 k-points that symmetry leaves distinct, and misses further points near the edges by about 1 meV.", "Each mass is that of one parabolic band with as many holes and the same conductivity or Seebeck coefficient.", "The values without an axis are for grains of all orientations side by side.", "While one sign of carrier conducts, the coefficient depends on how the relaxation time changes with energy, and not on its length. The second set of values has scattering in proportion to the density of states, which in doped crystals missed measurements by more, nearly always falling short, and sometimes had the wrong sign.", "The highest power factor is sought among the dopings of 10¹⁷ to 10²¹ per cm³ that give the coefficient the carriers' own sign, and leave the Fermi level within 0.5 eV of the gap.", "Doping only moves the Fermi level in the static crystal's bands, which is crude at 10²¹ per cm³. Phonon drag and polarons are left out, and whether the crystal can be so doped or so heated isn't calculated.", "The remaining notes are on the crystal's structure and ground state.", "r²SCAN puts Cu's and Ag's filled d levels too high, so such a compound's gap is typically 0.6 to 1.1 eV too narrow, and can close."], "caution": "Some of these results are doubtful; see the notes after them.", "structure": {"cell": {"a": 7.798, "c": 18.936}, "sites": [["Ag", "9d", 0.5, 0, 0.5], ["Y", "9e", 0.5, 0, 0], ["Ti", "3a", 0, 0, 0], ["S", "6c", 0, 0, 0.2527], ["S", "18h", 0.1522, 0.8478, 0.0742]], "relaxed_in": "r²SCAN", "starting_structure": "a calculated one from the Alexandria database"}, "values": {"net_doping_per_cm3": [1e+18, 1e+19, 1e+20, 1e+21], "seebeck_coefficient_microvolt_per_K": {"300 K": [618, 420, 224, 51], "600 K": [683, 485, 287, 108], "900 K": [729, 531, 333, 149]}, "seebeck_coefficient_with_scattering_by_density_of_states_microvolt_per_K": {"300 K": [588, 391, 208, 29], "600 K": [658, 459, 262, 62], "900 K": [688, 490, 292, 93]}, "seebeck_coefficient_by_axis_microvolt_per_K": {"a": {"300 K": [619, 421, 224, 53], "600 K": [685, 487, 289, 111], "900 K": [732, 534, 337, 152]}, "c": {"300 K": [618, 420, 223, 47], "600 K": [680, 482, 284, 102], "900 K": [724, 526, 328, 143]}}, "conductivity_over_relaxation_time_1e18_per_ohm_m_s": {"300 K": [0.043, 0.43, 4.3, 39], "600 K": [0.041, 0.41, 4.1, 38], "900 K": [0.038, 0.38, 3.8, 35]}, "conductivity_over_relaxation_time_by_axis_1e18_per_ohm_m_s": {"a": {"300 K": [0.039, 0.39, 3.9, 37], "600 K": [0.038, 0.38, 3.8, 35], "900 K": [0.036, 0.36, 3.5, 33]}, "c": {"300 K": [0.05, 0.5, 5.0, 45], "600 K": [0.048, 0.48, 4.7, 42], "900 K": [0.043, 0.43, 4.3, 38]}}, "undoped_seebeck_coefficient_microvolt_per_K": {"900 K": 693}, "undoped_seebeck_coefficient_with_scattering_by_density_of_states_microvolt_per_K": {"900 K": 924}, "undoped_seebeck_coefficient_by_axis_microvolt_per_K": {"a": {"900 K": 593}, "c": {"900 K": 884}}, "undoped_conductivity_over_relaxation_time_1e18_per_ohm_m_s": {"900 K": 0.00071}, "undoped_conductivity_over_relaxation_time_by_axis_1e18_per_ohm_m_s": {"a": {"900 K": 0.0007}, "c": {"900 K": 0.00073}}, "undoped_carriers_of_each_sign_per_cm3": {"900 K": 1.5e+16}, "fermi_level_below_the_valence_band_top_eV": {"300 K": [-0.12, -0.06, 0.01, 0.15], "600 K": [-0.29, -0.17, -0.05, 0.14], "900 K": [-0.48, -0.3, -0.12, 0.11]}, "conductivity_mass_in_electron_masses": {"300 K": [0.66, 0.66, 0.66, 0.72], "600 K": [0.68, 0.68, 0.69, 0.75], "900 K": [0.74, 0.74, 0.75, 0.81]}, "seebeck_mass_in_electron_masses": {"300 K": [2.6, 2.6, 2.5, 1.7], "600 K": [2.2, 2.2, 2.1, 2.0], "900 K": [2.1, 2.1, 2.1, 2.0]}, "highest_power_factor_over_relaxation_time_1e10_W_per_m_K2_s": {"300 K": 23, "600 K": 47, "900 K": 77}, "doping_at_that_power_factor_per_cm3": {"300 K": 2e+20, "600 K": 4e+20, "900 K": 9e+20}, "seebeck_coefficient_at_that_power_factor_microvolt_per_K": {"300 K": 168, "600 K": 163, "900 K": 154}, "gap_of_these_bands_eV": 1.7}, "ground_state": {"method": "r²SCAN", "program": "dft", "energy_above_hull_meV_per_atom": 65, "magnetic_order": "none"}, "notes_on_the_results": {"notes": ["The bands are r²SCAN's, corrected by a fit to HSE06's own levels at 34 k-points. Near the edges the fit misses a point that is left out of it by about 6 meV, on average.", "The bands have a gap of 1.70 eV, against a gap of 0.90 eV in r²SCAN with spin–orbit coupling.", "Within 0.3 eV of their top, the valence bands have maxima at the zone-boundary point k = (0.5, 0, 0.5) (3 valleys), at the zone-boundary point k = (0, 0, 1.5) (one valley, 0.11 eV lower), at the zone-boundary point k = (0, 0, 1.5) (one valley, 0.14 eV lower), at the zone-boundary point k = (0.5, 0, 0.5) (3 valleys, 0.21 eV lower) and further off at other points. Here k is in the reciprocal axes of the conventional cell. Valleys with a barrier of under 15 meV between them count as one.", "The undoped values hang on the gap, and the coefficient above all on the assumption that electrons and holes have the same relaxation time. At 900 K they hold only for a perfect crystal, since a real one's defects can outnumber so few carriers. At 900 K the coefficient can be tens of μV/K off, since the sums count no state over 18 kT from the Fermi level. At 300 and 600 K the gap is too wide for the sums to give them."]}, "run_times": {"this_property": ["r²SCAN+SOC single point with band energies, 8 runs (15 atoms, 4×4×4 k-mesh): from 7 s (bands at 6 k-points) to 60 s (bands at 19 k-points) on 16 vCPUs, summing to 4.8 min.", "Gaussian-process model of a hybrid's correction to the bands, 3 runs: 1 to 2 s each on 4 vCPUs (Intel Xeon), summing to 5 s.", "HSE06+SOC single point with band energies, 3 runs (15 atoms, 16 k-points, light settings): from 2.2 min (bands at 12 k-points) to 2.8 min (bands at 9 k-points) on 32 vCPUs (Intel Xeon), summing to 7.3 min.", "BoltzTraP2, band interpolation and Boltzmann transport (15 atoms, 10 bands, 281 irreducible k-points): 3 s on 4 vCPUs (Intel Xeon).", "BoltzTraP2, band interpolation and search for valleys (15 atoms, 10 bands, 281 irreducible k-points): 2 s on 4 vCPUs (Intel Xeon).", "Together these used 5.2 vCPU-hours."]}}